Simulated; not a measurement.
{"formula": "C14H14Cl2N4Zn", "space_group": "P2_1", "property": "point defect", "of": {"defect": "O on Cl's site", "site_is_one_of": [["Cl", "2a", 0.0778, 0.1775, 0.3696], ["Cl", "2a", 0.3943, 0.0206, 0.1349]]}, "method": {"name": "r²SCAN+rVV10 supercell at one k-point, searched from several starting structures in PBEsol, corrected for its size, and set against HSE06's band edges", "program": "VASP 6.6.1, with our DFT code for the band edges and the permittivity, and pydefect 0.10.1 for the correction", "known_error": "Twenty-four acceptors' levels were 0.26 eV from measured ones on average, and mostly too deep; formation energies were 0.5 eV off for Schottky and Frenkel pairs, nearly all in halides, and a like calculation of neutral oxygen vacancies was 0.8 eV off."}, "notes": ["Charges from +1 to −1 were calculated, in a supercell of 140 atoms whose images lie 11.0 Å apart. There, at one mean-value k-point, away from Γ, VASP relaxed 15 defect structures with PBEsol, and then, with r²SCAN+rVV10, the best at each charge that the defect held. A relaxation stops, often at its first step in the second functional, once it is predicted to gain under 4 meV more in the first or 8 meV in the second, and that gain is counted. One that runs out of steps may have up to 50 meV left. The size correction (after Kumagai and Oba) uses a static permittivity of 3.5 to 4.1 by axis.", "The remaining notes are on the crystal's structure and ground state.", "The gap in r²SCAN+rVV10 is typically 20 to 30% too narrow, by our tests."], "caution": "Some of these results are doubtful; see the notes after them.", "structure": {"cell": {"a": 7.494, "b": 10.89, "c": 8.915, "beta": 96.53}, "sites": [["Zn", "2a", 0.1918, -0.0004, 0.2996], ["C", "2a", 0.0547, 0.279, 0.7532], ["C", "2a", 0.1445, 0.4775, 0.231], ["C", "2a", 0.1459, 0.5524, 0.9638], ["C", "2a", 0.1966, 0.489, 0.3849], ["C", "2a", 0.1981, 0.2351, 0.8521], ["C", "2a", 0.2101, 0.5586, 0.1296], ["C", "2a", 0.2469, 0.3323, 0.9476], ["C", "2a", 0.2565, 0.9563, 0.6284], ["C", "2a", 0.3122, 0.5824, 0.439], ["C", "2a", 0.3273, 0.6519, 0.1844], ["C", "2a", 0.3567, 0.8917, 0.7437], ["C", "2a", 0.3773, 0.6649, 0.3389], ["C", "2a", 0.4642, 0.814, 0.6701], ["C", "2a", 0.4993, 0.7681, 0.3993], ["N", "2a", 0.0173, 0.3952, 0.7871], ["N", "2a", 0.1361, 0.4266, 0.9069], ["N", "2a", 0.2977, 0.9198, 0.4933], ["N", "2a", 0.4265, 0.8333, 0.521], ["H", "2a", 0.0234, 0.7336, 0.3399], ["H", "2a", 0.0103, 0.5907, 0.9422], ["H", "2a", 0.0536, 0.404, 0.1908], ["H", "2a", 0.1459, 0.4246, 0.4624], ["H", "2a", 0.1576, 0.0275, 0.6334], ["H", "2a", 0.2329, 0.6058, 0.898], ["H", "2a", 0.2588, 0.1453, 0.8568], ["H", "2a", 0.3498, 0.5916, 0.5597], ["H", "2a", 0.353, 0.9025, 0.8636], ["H", "2a", 0.3508, 0.3415, 0.0406], ["H", "2a", 0.3772, 0.7167, 0.1064], ["H", "2a", 0.3694, 0.2335, 0.5529], ["H", "2a", 0.4352, 0.2473, 0.2887], ["H", "2a", 0.4805, 0.3343, 0.689], ["Cl", "2a", 0.0778, 0.1775, 0.3696], ["Cl", "2a", 0.3943, 0.0206, 0.1349]], "relaxed_in": "r²SCAN+rVV10", "starting_structure": "a measured one from the Crystallography Open Database"}, "values": {"stable_charges": null, "transition_levels": null, "formation_energy_with_fermi_level_at_valence_band_top_eV": null, "formation_energy_with_fermi_level_in_mid_gap_eV": null}, "ground_state": {"method": "r²SCAN+rVV10", "program": "our DFT code", "energy_above_hull_meV_per_atom": 222, "magnetic_order": "none"}, "notes_on_the_results": {"notes": ["The band edges are HSE06's, by our DFT code, 5.3 eV apart. Aligned by the mean electrostatic potential, HSE06's valence-band top lies 0.41 eV below r²SCAN+rVV10's, and its conduction-band bottom 0.42 eV above r²SCAN+rVV10's, whose gap is 4.45 eV with the supercell's settings. Unless it is said below, a deep level stays put while those edges move, so its depth changes by that edge's shift.", "The defect's levels aren't settled, since at a charge of +1 a run didn't finish or didn't settle.", "The study goes on without counting those runs of the defect, so none of the numbers below is settled. As the Fermi level rises through the gap, the defect's charge goes from +1 to −1. (+1/−1) lies 3.08 eV above the valence-band top and 2.20 eV below the conduction-band bottom. It takes more than one electron at once, but there the charge 0 lies 0.05 eV higher, so near that a negative U isn't shown. A missing state could only deepen the acceptor level.", "At a charge of −1, it has 2 H at 1.00 to 2.44 Å and 1 Zn at 1.86 Å, where Cl had 1 Zn at 2.24 Å and 2 H at 2.67 to 2.73 Å (of which 1 H is now 3.25 Å away), and lies 0.6 Å off the site, and one H atom has moved 1.4 Å towards the defect's site. At a charge of +1, it has 1 H at 0.99 Å, where Cl had 1 Zn at 2.24 Å and 2 H at 2.67 to 2.73 Å (of which 1 Zn is now 3.76 Å away and 2 H are now 4.04 to 5.04 Å away), and lies 2.5 Å off the site, and one H atom has moved 0.9 Å off its site.", "Formation energy, not settled: 1.85 eV with the Fermi level in mid-gap (−0.79 eV at the valence-band top and 0.10 eV at the conduction-band bottom), with chemical potentials, counted from the elements at 0 K, of −2.67 eV for O and −2.42 eV for Cl, in equilibrium with elemental C, solid CH₄ from the Materials Project, solid NH₄Cl from the Materials Project, solid Zn₂(NH₃)₂(NH₂)₃Cl from OQMD, solid ZnO from the Materials Project and solid Zn(NH₃)₂Cl₂ (structure by analogy). By these energies the crystal can't form from Cl₂, H₂ and N₂ at 1000 K and 1 bar (−1.20 eV for Cl, −0.71 eV for H and −1.03 eV for N), so, of the growths that its competing phases allow, the one that needs the least of those gases is taken, whether or not it is the best. Where the energy is below zero, the defect would form until it had moved the Fermi level. These energies put the crystal 222 meV per atom above its competing phases of other formulas, so it is taken as level with them, which narrows the chemical potentials' range or fixes them.", "At a charge of −1 the defect can capture a hole from the valence-band top, which frees 3.03 eV. Its luminescence isn't settled, since its levels aren't, so these numbers are only for information. The atoms then rearrange, by 12.5 amu^½ Å in mass-weighted distance, and give 1.42 eV to phonons, so the emission peaks at 1.60 eV. Of that relaxation, 0.12 eV is the correction for the cell's size, mostly for the ions' polarisation beyond it. The motion and its forces are only those within the cell. An atom moves by 1.5 Å or more, so that distance is too long if a like site lies nearer. By the forces that set off that motion, the phonons' mean energy is 74 meV, and so the Huang–Rhys factor is 19. That makes the band 0.77 eV wide at half its height in the cold, and 0.81 eV at 300 K. The two states' parabolas cross 0.45 eV up, which is the classical barrier to capture without light. Any error in HSE06's gap passes into these energies. This capture is at the level (0/−1), 3.03 eV above the valence-band top and 2.25 eV below the conduction-band bottom. That isn't among the levels above, since the state at a charge of 0 misses being stable by 0.05 eV where it comes nearest. In that state, with one unpaired electron and 60% of the atoms' spin on one Zn, it has 1 H at 1.00 Å, where Cl had 1 Zn at 2.24 Å and 2 H at 2.67 to 2.73 Å (of which 1 Zn is now 3.34 Å away and 2 H are now 4.49 to 5.04 Å away), and lies 2.6 Å off the site, and one H atom has moved 0.8 Å off its site.", "At a charge of +1 at least one starting structure didn't settle, or rearranged the whole cell, and is left out. It didn't settle on every site, so a lower one may have been missed.", "At a charge of +1 it has moved so far that it is really an interstitial beside a vacancy. Only the nearest neighbours are listed, so longer bonds may be left out."]}, "run_times": {"this_property": ["Our DFT code, r²SCAN single point, 2 runs (70 atoms): 16 s (16 k-points) and 32 s (60 k-points) on 16 vCPUs (AMD EPYC).", "Our DFT code, r²SCAN single point with band energies, 3 runs (70 atoms, 16 k-points): from 22 s (bands at 17 k-points) to 91 s (bands at 68 k-points) on 16 vCPUs (AMD EPYC), summing to 2.5 min.", "Our DFT code, HSE06 single point with band energies (70 atoms, 8 k-points, bands at 2 k-points): 3.0 min on 32 vCPUs (Intel Xeon).", "Our DFT code, r²SCAN single point with band energies (70 atoms, 36 k-points, bands at 4 k-points): 28 s on 16 vCPUs (Intel Xeon).", "Our DFT code, r²SCAN DFPT Γ-point phonons, permittivity and Born charges with their ground state (70 atoms, 16 k-points, further k-points of its own for the field's response): 6.4 min on 16 vCPUs (Intel Xeon).", "pydefect, finite-size charge corrections, 14 runs: 2 to 3 s each on 4 vCPUs (AMD EPYC), summing to 35 s.", "Its runs, timed or not, include those on the perfect crystal, and any on an element, but not those behind its hull of competing phases."]}}